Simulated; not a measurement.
{"subject": "2H-WS₂ with Hf on 4.17% of the W sites (7.7×10²⁰ cm⁻³)", "series": ["Dopants on 4.17% of the W sites of 2H-WS₂ (7.7×10²⁰ cm⁻³)", "Hf on W in 2H-WS₂"], "host": {"name": "2H-WS₂", "space_group": "P6_3/mmc", "conventional_vectors_ang": {"a": [3.17, 0.0, 0.0], "b": [-1.585, 2.746, 0.0], "c": [0.0, 0.0, 12.494]}, "about": "Its lattice was relaxed beforehand in our DFT code, with r²SCAN+rVV10. It's the bulk layered crystal, and not a monolayer. Where the cell has several layers, only one holds a dopant.", "conduction_edge_at": "0.53 of the way from Γ to K", "valence_edge_at": "Γ"}, "cell": {"about": "One neutral dopant in a periodic cell with the undoped lattice, so the dopants form an ordered array, all of them substitutional, with no pairs, clusters or compensating defects. It doesn't show whether so much can be dissolved, or how much of it would be active in a real sample. In particular, one neutral dopant can't form a negative DX centre by taking another's electron.", "formula": "W23S48Hf", "nearest_dopants_apart_ang": 11.0, "vectors_ang": [[0.0, -10.983, 0.0], [-9.511, -5.491, 0.0], [0.0, 0.0, -12.494]]}, "structure": {"method": "r²SCAN+rVV10 in VASP 6.6.1 (our patched build), on a k-mesh of 3×3×3, through Γ, with our own optimiser. PBEsol first relaxed 6 starts with no symmetry in a cell of 72 atoms: the dopant on its site, with its neighbours moved out or in, with a bond broken in either of two ways, and shaken. r²SCAN+rVV10 then relaxed the lowest few there, each with the symmetry that it nearly had, and the best once more with no symmetry and a bond stretched. A form with less symmetry is taken only if it's lower by about 0.03 eV. In r²SCAN+rVV10, a dopant whose valence differs from the replaced atom's began with a moment, and unless one is given lost it, or was lower without it. A hybrid's own relaxation, which wasn't run, might trap a carrier that this leaves free.", "site": "W site, beside 6 S", "point_group": "-6m2", "keeps_the_site's_symmetry": true, "dopant's_move_ang": 0.0, "bonds_ang": ["S 2.489", "S 2.489", "S 2.489", "S 2.489", "S 2.489", "S 2.489"], "the_replaced_atom's_bonds_ang": ["S 2.409", "S 2.409", "S 2.409", "S 2.409", "S 2.409", "S 2.409"], "atoms_near_the_dopant_ang": ["Hf 0.000 0.000 0.000", "S 0.000 1.926 1.576", "S 0.000 1.926 -1.576", "S -1.668 -0.963 1.576", "S -1.668 -0.963 -1.576", "S 1.668 -0.963 1.576", "S 1.668 -0.963 -1.576", "W -1.628 -2.772 0.000", "W 3.215 -0.024 0.000", "W 1.628 -2.772 0.000", "W -1.587 2.796 0.000", "W -3.215 -0.024 0.000", "W 1.587 2.796 0.000", "S 3.151 1.819 1.557", "S 3.151 1.819 -1.557", "S 0.000 -3.639 1.557", "S 0.000 -3.639 -1.557", "S -3.151 1.819 1.557", "S -3.151 1.819 -1.557"]}, "lattice_strain": {"method": "r²SCAN+rVV10 in VASP 6.6.1 (our patched build): the doped cell's stress, less the undoped cell's and corrected for the plane waves' cutoff and the forces left on its atoms, over the host's stiffness. This is the strain that would free the cell, to first order, averaged over the dopant's orientations. It includes the free carriers' own effect. The bands below are at the undoped lattice, and the gap's further change is the undoped host's under this strain, in r²SCAN+rVV10.", "known_error": "Against measured lattices, for 17 dopants in Si, Ge, diamond, GaAs, GaSb and two oxides, the median error in the strain over the dopants' density was 0.25 Å³, or 9%, with every sign right, which passed our check. In those oxides, Nb's in SrTiO₃ was 1% too large, and Sn's in In₂O₃ 37% too small. It has no layered host.", "mean_linear_strain_percent": 0.094, "by_axis_percent": {"across c": 0.613, "along c": -0.945}, "linear_strain_over_the_dopants'_density_ang3": 1.22, "gap's_further_change_eV": -0.057}, "bands": {"method": "Each method is a self-consistent run in VASP 6.6.1 (our patched build) on the structure above, with a Gaussian smearing of 0.08 eV and no spin–orbit coupling. Our own script unfolds its orbitals by projecting them on the host's Bloch states. A doped cell's band edge is where most of the weight of the host's edge state has gone, so the dopant's own states may lie in the gap beyond it. Where the dopant splits degenerate states, an edge or valley is the mean of those that fold onto one k-point of the cell. Changes are from the same cell with no dopant, and an edge's own shift is against the mean potential at the cores of the host's atoms beyond the dopant's neighbours. A share on an atom is that of the weight within all the atoms' spheres. Carriers count as free where over half of their orbital (or 35%, if that gives a whole number of them) lies on the host's few states nearest the edge, or nearly all on its nearest dozen, and the edge itself holds some. Two filled orbitals that share one such state evenly count as one. The plane waves reach 330 eV, with the PAW files Hf_pv, S_GW and W_sv.", "known_error": "Which of a dopant's carriers are bound, and its own levels, weren't checked against measurements, and one dopant in a cell can't be a mixture of charge states. Mo on 6.25% of In₂O₃'s In sites has no free electrons here in HSE06, though measured Mo-doped films have 2 to 5×10²⁰ cm⁻³. In our tests on F in ZnO and Al in Si, a cutoff of 620 eV with finer grids moved the meta-GGAs' change of gap, Fermi level and mass by at most 1%. For Al in 54 atoms of Si, a finer k-mesh moved HSE06's by 3%, 1% and under 1%. The array's shape matters. For 147 dopants in two shapes of cell, scaled to one concentration, r²SCAN's change of gap differed by a median of 0.012 eV (28% of it), and for one in ten by over 0.04 eV, or more than its own size.", "HSE06, a screened hybrid": {"k_mesh": "2×2×2, shifted off Γ", "spin": "It was run without spin.", "outcome": "It gives no free carriers.", "undoped_gap_eV": 1.576, "conduction_edge": {"shift_eV": 0.053, "weight_kept_percent": 96, "on_the_dopant_percent": 0.4, "split_between": [{"shift_eV": -0.03, "weight_percent": 23}, {"shift_eV": 0.037, "weight_percent": 35}, {"shift_eV": 0.109, "weight_percent": 38}]}, "valence_edge": {"note": "It isn't well defined, since the dopant spreads its weight over levels that lie well apart.", "split_between": [{"shift_eV": -0.708, "weight_percent": 15}, {"shift_eV": 0.268, "weight_percent": 83}]}, "gap_between_the_cell's_filled_and_empty_bands_at_the_k_points_run_eV": 0.255, "next_valleys": [{"band": "conduction", "at": "0.25 of the way from K to H", "from_the_edge_when_undoped_eV": 0.122, "change_eV": 0.027}]}, "r²SCAN, a meta-GGA": {"k_mesh": "5×5×5, through Γ", "spin": "It was run without spin.", "outcome": "The dopant mixes so strongly with the host's valence band that its holes are neither clearly free nor clearly bound, so they are given no number, Fermi level or mass.", "undoped_gap_eV": 1.149, "gap_change_eV": -0.088, "conduction_edge": {"shift_eV": 0.049, "weight_kept_percent": 95, "on_the_dopant_percent": 0.4, "split_between": [{"shift_eV": -0.024, "weight_percent": 22}, {"shift_eV": 0.033, "weight_percent": 34}, {"shift_eV": 0.102, "weight_percent": 38}]}, "valence_edge": {"shift_eV": 0.137, "weight_kept_percent": 89, "on_the_dopant_percent": 3.2, "split_between": [{"shift_eV": -0.749, "weight_percent": 10}, {"shift_eV": 0.137, "weight_percent": 89}]}, "gap_between_the_cell's_filled_and_empty_bands_at_the_k_points_run_eV": 0.08, "next_valleys": [{"band": "conduction", "at": "0.25 of the way from K to H", "from_the_edge_when_undoped_eV": 0.168, "change_eV": 0.02}]}, "TASK, a meta-GGA made for band gaps": {"k_mesh": "5×5×5, through Γ", "spin": "It was run without spin.", "outcome": "The dopant mixes so strongly with the host's valence band that its holes are neither clearly free nor clearly bound, so they are given no number, Fermi level or mass.", "undoped_gap_eV": 1.374, "gap_change_eV": -0.116, "conduction_edge": {"shift_eV": 0.044, "weight_kept_percent": 94, "on_the_dopant_percent": 0.3, "split_between": [{"shift_eV": -0.033, "weight_percent": 19}, {"shift_eV": 0.03, "weight_percent": 35}, {"shift_eV": 0.09, "weight_percent": 39}]}, "valence_edge": {"shift_eV": 0.16, "weight_kept_percent": 87, "on_the_dopant_percent": 3.2, "split_between": [{"shift_eV": -0.733, "weight_percent": 11}, {"shift_eV": 0.16, "weight_percent": 87}]}, "gap_between_the_cell's_filled_and_empty_bands_at_the_k_points_run_eV": 0.131, "next_valleys": [{"band": "conduction", "at": "0.25 of the way from K to H", "from_the_edge_when_undoped_eV": 0.022, "change_eV": 0.032}]}, "LAK, a meta-GGA made for gaps and bonding": {"k_mesh": "5×5×5, through Γ", "spin": "It was run without spin.", "outcome": "The dopant mixes so strongly with the host's valence band that its holes are neither clearly free nor clearly bound, so they are given no number, Fermi level or mass.", "undoped_gap_eV": 1.193, "gap_change_eV": -0.098, "conduction_edge": {"shift_eV": 0.051, "weight_kept_percent": 95, "on_the_dopant_percent": 0.4, "split_between": [{"shift_eV": -0.026, "weight_percent": 20}, {"shift_eV": 0.031, "weight_percent": 34}, {"shift_eV": 0.103, "weight_percent": 40}]}, "valence_edge": {"shift_eV": 0.149, "weight_kept_percent": 88, "on_the_dopant_percent": 3.1, "split_between": [{"shift_eV": -0.752, "weight_percent": 10}, {"shift_eV": 0.149, "weight_percent": 88}]}, "gap_between_the_cell's_filled_and_empty_bands_at_the_k_points_run_eV": 0.12, "next_valleys": [{"band": "conduction", "at": "0.25 of the way from K to H", "from_the_edge_when_undoped_eV": 0.163, "change_eV": 0.022}]}, "agreement": "At the undoped lattice the gap narrows in r²SCAN, TASK and LAK."}, "run_times": ["PBEsol relaxation of a doped cell in VASP, 6 runs (72 atoms): 275 to 530 s each on 16 vCPUs (AMD EPYC, Intel Xeon).", "r²SCAN+rVV10 relaxation of a doped cell in VASP, 2 runs (72 atoms): 710 to 1,946 s each on 32 vCPUs (AMD EPYC, Intel Xeon).", "r²SCAN bands of the doped cell in VASP (72 atoms): 754 s on 32 vCPUs (AMD EPYC).", "r²SCAN+rVV10 stress of the doped cell in VASP (72 atoms): 781 s on 32 vCPUs (AMD EPYC).", "r²SCAN+rVV10 stress of the undoped cell in VASP (72 atoms): 1,370 s on 32 vCPUs (AMD EPYC).", "r²SCAN bands of the undoped cell in VASP (72 atoms): 862 s on 32 vCPUs (Intel Xeon).", "r²SCAN bands of the undoped cell with carriers in a uniform background in VASP (72 atoms): 816 s on 32 vCPUs (Intel Xeon).", "TASK bands of the doped cell in VASP (72 atoms): 1,021 s on 32 vCPUs (Intel Xeon).", "TASK bands of the undoped cell in VASP (72 atoms): 626 s on 32 vCPUs (AMD EPYC).", "TASK bands of the undoped cell with carriers in a uniform background in VASP (72 atoms): 960 s on 32 vCPUs (AMD EPYC).", "LAK bands of the doped cell in VASP (72 atoms): 1,227 s on 32 vCPUs (Intel Xeon).", "LAK bands of the undoped cell in VASP (72 atoms): 811 s on 32 vCPUs (AMD EPYC).", "LAK bands of the undoped cell with carriers in a uniform background in VASP (72 atoms): 707 s on 32 vCPUs (AMD EPYC).", "HSE06 bands of the doped cell in VASP (72 atoms): 8,140 s on 32 vCPUs (Intel Xeon).", "HSE06 bands of the undoped cell in VASP (72 atoms): 8,889 s on 32 vCPUs (AMD EPYC).", "HSE06 bands of the undoped cell with carriers in a uniform background in VASP (72 atoms): 7,851 s on 32 vCPUs (Intel Xeon)."]}